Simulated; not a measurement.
{"step": "Si2H6* → 2 SiH3*", "face": "NiSi(111)", "about": "Part of a network of reactions for the thermal atomic layer deposition of NiSi on itself. The slab was cut from the crystal at rev-vdW-DF2's lattice (a = 5.156, b = 3.364, c = 5.600 Å), and is 8.2 Å thick, with its lowest 57% of atoms held and Ni and Si outermost. In rev-vdW-DF2 it had the lowest surface energy, by only 1 to 3%, of 39 endings of 9 low-index faces that aren't polar, each in its smallest cell, at chemical potentials midway between those of the film's equilibria with its two neighbouring solids. In rev-vdW-DF2's tests of this slab with Cl, CO and an adatom, a finer k-mesh than the energies' moved an energy of adsorption by up to 0.01 eV (0.8%), a wider cell (where the site was the same) by 0.009 eV (0.7%), and more held layers by 0.03 eV (2.3%), where the percentages are of those energies' mean size.", "method": "Plane-wave PAW DFT in our DFT code. rev-vdW-DF2 made the structures and vibrations, from starts that learned potentials proposed, and r²SCAN+rVV10, optB88-vdW and RPBE are single points on those structures. optB88-vdW is close kin to rev-vdW-DF2, so their agreement shows little, and RPBE has no dispersion, so it binds large fragments too weakly. A star marks what is adsorbed. Each fragment is alone in its cell on a clean face, where a film that grows is crowded and rough. Energies are electronic, with no zero-point energy unless they say so. The slab is Ni42Si48, with its lowest 51 atoms held, in a cell of 1.16 nm² by 25 Å, with a dipole correction. Its k-mesh is 2×2 shifted for structures and 3×3 shifted for energies, which are extrapolated from a Gaussian smearing of 0.2 eV. Each energy had a search for lower electronic states. rev-vdW-DF2's also tested for a magnet, and the other methods have spin only where it found one. Wavenumbers are with the slab held still, so by the reduced mass the stretch of a bond to one of its atoms is too low, by up to about half where that atom is much the lighter. Reactants and products are each at their lowest found, and apart, from runs that aren't among those timed here. For a metal complex that any cycle doses, a whole silane, H2, O2, O3 and N2O, that is only among the forms in which it lands from the gas. Free molecules and solids were relaxed in rev-vdW-DF2 too, in cells and meshes of their own, and each method has one cutoff for them and the slab. Atoms count as bonded within 1.22 times the sum of their covalent radii plus 0.1 Å, and hollows of different stacking aren't told apart.", "search": "The learned potential PET-MAD began 18 scans and 40 guesses with the bonds half made, and refined the lowest, which it also tried at 24 other places. Another learned potential climbed from 32 copies of the lowest tops. DFT tried 1 of the lowest paths, and a lower one may exist. Moves between sites and conformers are taken to be faster than the step. One calculator jumped between all these structures, which is the likely cause of any warning on its trajectory's energy.", "known_errors": ["Against 15 barriers of small molecules on Ru, Rh, Ir and NiAl, derived from measurements (three are those of functionals that match molecular beams, one of them RPBE), the mean absolute error was 0.41 eV (46% of the mean size) in rev-vdW-DF2, 0.50 (55%) in r²SCAN+rVV10, 0.35 (39%) in optB88-vdW and 0.16 (18%) in RPBE. On average rev-vdW-DF2 put the 7 from the gas 0.56 eV (77%) too low, the 5 splittings on the surface 0.29 eV (31%) too low and the 3 recombinations 0.28 eV (22%) too high. In rev-vdW-DF2, 29 differences between them of over 0.2 eV (0.87 on average) were 58% off, and 86% had the right sign. So rev-vdW-DF2 missed our pass mark (0.2 eV and 25%, with differences under 50% off and 85% right in sign). RPBE met it. Trends between faces are barely tested. No measured case had a halogen, a precursor or a large ligand, or was on Mo or a silicide.", "A random 162 steps were searched again on PET-MAD alone, about three times as hard and from another seed. In rev-vdW-DF2 its top was over 0.1 eV lower (about 14% of a typical barrier) in 24, and that much higher in 11. Only 10 of the lower ones were converged saddles that lead to the products, and those were at most 0.5 eV lower.", "As a test of the program alone, VASP made r²SCAN+rVV10 single points on the same structures for 1099 steps of smaller fragments without spin. Its barriers differed from our DFT code's by a mean 0.004 eV (0.6% of their mean size), and by at most 0.03."], "outcome": "The top is a saddle that was converged on DFT's forces, with a negative curvature along its mode. DFT relaxations from its two sides gave the structures before and after it. Those could stop at 0.05 eV/Å, so either may be a shelf and no true minimum.", "top_above_the_reactants_eV": {"rev-vdW-DF2": 0.53, "r²SCAN+rVV10": 0.53, "optB88-vdW": 0.59, "RPBE": 0.62, "range": "0.09 eV, 16% of their mean size (0.06 eV without RPBE)"}, "top_above_the_free_molecule_eV": {"rev-vdW-DF2": 0.08, "r²SCAN+rVV10": -0.07, "optB88-vdW": 0.28, "RPBE": 1.0, "range": "1.07 eV, 299% of their mean size (0.35 eV without RPBE)", "signs": "differ"}, "reaction_energy_eV": {"rev-vdW-DF2": -1.41, "r²SCAN+rVV10": -1.47, "optB88-vdW": -1.6, "RPBE": -1.56, "range": "0.19 eV, 13% of their mean size (0.19 eV without RPBE)", "signs": "agree"}, "rates": {"about": "By transition-state theory, at kT/h over the highest in free energy of the top and the two sides, with no tunnelling, diffusion or count of equivalent paths. Where two fragments meet, a constant is per site, and is to be multiplied by both coverages. The adsorbate's atoms vibrate harmonically on a rigid slab, with imaginary modes and those under 50 cm⁻¹ raised to that, which understates the entropy of what is loosely bound.", "°C": [200, 300, 400], "forward": {"rev-vdW-DF2_zero_point_change_to_the_top_eV": -0.06, "rev-vdW-DF2_prefactor_over_the_top_at_300_°C_per_s": "4.5e+12", "log10_rate_constant_per_s": {"rev-vdW-DF2": [7.5, 8.4, 9.1], "r²SCAN+rVV10": [7.5, 8.5, 9.1], "optB88-vdW": [6.9, 8.0, 8.7], "RPBE": [6.6, 7.7, 8.4], "range": [0.9, 0.8, 0.7], "range_without_RPBE": [0.6, 0.5, 0.4]}}, "backward": {"rev-vdW-DF2_zero_point_change_to_the_top_eV": -0.08, "rev-vdW-DF2_prefactor_over_the_top_at_300_°C_per_s": "2.8e+11", "log10_rate_constant_per_s": {"rev-vdW-DF2": [-8.4, -4.9, -2.5], "r²SCAN+rVV10": [-9.0, -5.5, -3.0], "optB88-vdW": [-11.0, -7.1, -4.3], "RPBE": [-11.0, -7.1, -4.3], "range": [2.6, 2.2, 1.8], "range_without_RPBE": [2.6, 2.2, 1.8]}}, "from_the_gas": {"about": "Of an ideal gas that is trapped at every collision, and then either leaves or takes this step, on 15 sites a nm².", "collisions_per_site_and_s_at_10_Pa": [10000.0, 9300.0, 8600.0], "log10_chance_per_collision": {"rev-vdW-DF2": [-4.6, -4.5, -4.3], "r²SCAN+rVV10": [-3.1, -3.2, -3.2], "optB88-vdW": [-6.8, -6.2, -5.8], "RPBE": [-14.4, -12.6, -11.2], "range": [11.3, 9.4, 8.0], "range_without_RPBE": [3.7, 3.0, 2.6]}}}, "in_rev-vdW-DF2": {"apart": {"Si2H6*": "Si to 2 Ni and 1 Si; H to 1 Ni (×2)", "SiH3*": "Si to 1 Si"}, "along_the_path": {"before": {"eV_against_the_top_on_the_structures_mesh": -0.53, "parting_Si1–Si5_Å": 2.36, "bonded": "Si to 2 Ni and 1 Si; H to 1 Ni (×2)"}, "top": {"eV_against_the_top_on_the_structures_mesh": 0.0, "parting_Si1–Si5_Å": 2.72, "bonded": "Si to 2 Ni and 2 Si; H to 1 Ni (×2); Si to 1 Si"}, "after": {"eV_against_the_top_on_the_structures_mesh": -1.3, "parting_Si1–Si5_Å": 4.33, "bonded": "Si to 1 Ni and 1 Si; H to 1 Ni; Si to 1 Si"}}, "at_the_top": {"bonds_to_the_slab_Å": {"Si1–Ni(s)": [2.28, 2.37], "Si1–Si(s)": [2.72, 2.72], "H3–Ni(s)": [1.62], "H4–Ni(s)": [1.63], "Si5–Si(s)": [2.52]}, "own_bonds_Å": {"Si1–H2": 1.5, "Si1–H3": 1.66, "Si1–H4": 1.66, "Si1–Si5": 2.72, "Si5–H6": 1.5, "Si5–H7": 1.51, "Si5–H8": 1.51}, "bader_charge_e": 0.01, "bader_charges_e": {"Si1": 1.55, "H2": -0.6, "H3": -0.45, "H4": -0.45, "Si5": 1.87, "H6": -0.64, "H7": -0.64, "H8": -0.63}, "work_function_eV": {"clean": 4.92, "with_it": 4.76}, "d_band_centre_of_the_bonded_atoms_when_clean_eV": -1.96, "largest_move_of_a_slab_atom_Å": 0.21, "wavenumbers_cm-1": "170i 67 102 142 171 203 238 369 448 464 471 498 667 832 851 926 1074 1118 1394 1474 2023 2064 2089 2124", "structure_Å": "Si1 0.00 0.00 1.62; H2 1.06 -0.36 2.61; H3 -0.58 -1.50 1.19; H4 0.24 1.63 1.45; Si5 -2.56 0.57 2.35; H6 -2.31 1.93 2.94; H7 -2.28 -0.48 3.40; H8 -4.04 0.41 2.11; Ni(s) -0.35 -1.23 -0.39; Si(s) 1.84 -0.48 -0.33; Si(s) -2.01 0.65 -0.10; Ni(s) 0.34 1.38 -0.16"}}, "notes": ["In RPBE the reactant lies above the free molecule at this structure, so that method's rates here mean little."], "run_times": ["a search for a fragment's poses with the learned potential PET-MAD (98 atoms): 560 s on 16 vCPUs (AMD EPYC).", "a search for a step's saddles with the learned potential PET-MAD (98 atoms): 3,812 s on 16 vCPUs (AMD EPYC).", "rev-vdW-DF2 search for a saddle and its ends in our DFT code, with the learned potential PET-MAD choosing the steps (98 atoms): 577 s on 16 vCPUs (AMD EPYC).", "rev-vdW-DF2 relaxation of a slab in our DFT code (90 atoms): 40 s on 16 vCPUs (AMD EPYC).", "rev-vdW-DF2 single point on a slab in our DFT code, with a search for lower electronic states, 3 runs (90 to 98 atoms): 27 to 556 s each on 16 vCPUs (AMD EPYC).", "r²SCAN+rVV10 single point on a slab in our DFT code, with a search for lower electronic states, 2 runs (90 to 98 atoms): 126 to 130 s each on 16 vCPUs (AMD EPYC).", "optB88-vdW single point on a slab in our DFT code, with a search for lower electronic states, 2 runs (90 to 98 atoms): 44 to 54 s each on 16 vCPUs (AMD EPYC).", "RPBE single point on a slab in our DFT code, with a search for lower electronic states, 2 runs (90 to 98 atoms): 29 to 57 s each on 16 vCPUs (AMD EPYC).", "searches for saddles and their ends with a learned potential, and not DFT (98 atoms): 19 s on one shared H100.", "rev-vdW-DF2 force constants of an adsorbate by finite differences in our DFT code, 2 runs (98 atoms): 424 to 446 s each on 16 vCPUs (AMD EPYC)."]}